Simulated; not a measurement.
{"formula": "Ti3Ir2Zn3", "space_group": "P-62m", "property": "orbital make-up of the electronic states", "method": {"name": "r²SCAN, with Löwdin's projections of the states", "program": "our DFT code", "known_error": "In our tests on 61 crystals, our DFT code and VASP agreed within 0.05 eV on a centre and 1 point on a share nine times in ten, but another choice of orbitals often changes a share by 10 to 60% of itself, and typically moves a centre by 0.1 eV, or by 0.3 for an early metal's d and 0.7 for a metal's p."}, "notes": ["Our DFT code projects the states on free atoms' orbitals, made orthogonal by Löwdin's method, and our own script averages over energy, so counts and shares are approximate.", "A shell's centre is the mean energy of the middle 80% of its filled states, over all its element's atoms, and its marks are the means around their 10% and 90% points. Its count includes its share of the bonds, so a formally empty shell has one too.", "In our tests against measurement (in arXiv:1505.05245 and arXiv:2007.11150), r²SCAN put the d states of Zn and Cd 1.6 to 3.2 eV too high.", "Energies are from the Fermi level, and states are counted down to −12 eV, or −17 for Ti 3d and Zn 3d. A shell may have gaps between its marks, so its centre is a mean and needn't be a level. Weight in a distant band can pull a mark far out, and the centre too.", "Densities of states are of both spins, and are converged to about 5%, except beside narrow peaks and in dips. Those at the Fermi level are averaged over about 0.1 eV, so beside a steep edge they take in its tail.", "The rest of the states lies in shells that aren't named, such as most elements' outer s, or in no orbital, as between the atoms. Most metals' empty p shells aren't projected on, so their neighbours' counts and shares take in part of that weight.", "These states are calculated without spin–orbit coupling, which would split Ir 5d."], "values": {"filled_shells": {"Ti 3d": {"electrons_per_atom": 3.0, "centre_eV": -2.25, "lower_mark_eV": -5.1, "upper_mark_eV": -0.3}, "Ir 5d": {"electrons_per_atom": 8.0, "centre_eV": -3.58, "lower_mark_eV": -5.2, "upper_mark_eV": -2.0}, "Zn 3d": {"electrons_per_atom": 10.0, "centre_eV": -7.32, "lower_mark_eV": -7.6, "upper_mark_eV": -7.0}}, "states_at_the_fermi_level_per_eV_per_atom": 0.56, "mean_states_per_eV_per_atom_in_ranges_from_the_fermi_level": {"−1.5 to 0 eV": 0.56, "−0.3 to 0 eV": 0.6, "0 to 0.3 eV": 0.56, "0 to 1.5 eV": 0.72}, "shares_at_the_fermi_level_percent": {"Ti 3d": 66, "Ir 5d": 8, "Zn 3d": 1, "the rest": 25}, "states_at_the_fermi_level_per_eV_per_atom_of_its_element": {"Ti 3d": 0.99, "Ir 5d": 0.18, "Zn 3d": 0.011}}, "structure": {"cell": {"a": 6.997, "c": 2.95}, "sites": [["Ti", "3f", 0.4135, 0, 0], ["Ir", "2d", "1/3", "2/3", 0.5], ["Zn", "3g", 0.7769, 0, 0.5]], "relaxed_in": "r²SCAN", "starting_structure": "a calculated one from the Alexandria database"}, "ground_state": {"method": "r²SCAN", "program": "our DFT code", "energy_above_hull_meV_per_atom": 51, "magnetic_order": "none"}, "notes_on_the_results": {"notes": ["Within 1.5 eV of the Fermi level the density of states, per eV and atom and averaged over about 0.1 eV, is highest (1.24) at the upper end of that range. Within 1.5 eV of the Fermi level it is lowest (0.36) at −1.30 eV."]}, "run_times": {"this_property": ["Our DFT code, r²SCAN single point with density of states (8 atoms, 432 k-points, 2,662-point k-mesh for the density of states): 69 s on 4 vCPUs (AMD EPYC)."]}}